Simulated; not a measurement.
{"formula": "C12H6Li2O4", "space_group": "P2_1/c", "property": "Seebeck coefficient against doping and temperature", "of": {"carriers": "electrons"}, "method": {"name": "Boltzmann equation at a constant relaxation time, on HSE06's bands with spin–orbit coupling, as our own script fitted them to its levels and r²SCAN's", "program": "The DFT code and BoltzTraP2 26.3.1", "known_error": "In our only tests with gaps over 1 eV in r²SCAN, on three oxides and TiCoSb, whose gaps reach 2.2 eV, it fell short of all 14 measured coefficients, typically by a third. Our checks add no k-points between the lines that a note describes, so a value can occasionally be off by several times what they show, above all where many bands cross near an edge, as in a supercell."}, "notes": ["Each mass is that of one parabolic band with as many electrons and the same conductivity or Seebeck coefficient.", "The values without an axis are for grains of all orientations side by side. In so low a symmetry the axes are the conductivity's principal ones, which are found anew at each doping and temperature.", "While one sign of carrier conducts, the coefficient depends on how the relaxation time changes with energy, and not on its length. The second set of values has scattering in proportion to the density of states, which in doped crystals missed measurements by more, nearly always falling short, and sometimes had the wrong sign.", "The highest power factor is sought among the dopings of 10¹⁷ to 10²¹ per cm³ that give the coefficient the carriers' own sign, and leave the Fermi level within 0.5 eV of the gap.", "Doping only moves the Fermi level in the static crystal's bands, which is crude at 10²¹ per cm³. Phonon drag and polarons are left out, and whether the crystal can be so doped or so heated isn't calculated.", "The remaining notes are on the crystal's structure and ground state.", "The gap in r²SCAN+rVV10 is typically 20 to 30% too narrow, by our tests."], "caution": "The crystal's structure or ground state is in some doubt; see the notes after the results.", "values": {"net_doping_per_cm3": [1e+18, 1e+19, 1e+20, 1e+21], "seebeck_coefficient_microvolt_per_K": {"300 K": [-691, -493, -295, -107], "600 K": [-746, -548, -349, -150], "900 K": [-768, -570, -371, -169]}, "seebeck_coefficient_with_scattering_by_density_of_states_microvolt_per_K": {"300 K": [-661, -463, -268, -94], "600 K": [-744, -546, -349, -162], "900 K": [-783, -585, -387, -192]}, "seebeck_coefficient_by_axis_microvolt_per_K": {"best conducting": {"300 K": [-702, -504, -306, -118], "600 K": [-754, -556, -357, -156], "900 K": [-774, -575, -376, -173]}, "second": {"300 K": [-668, -470, -272, -73], "600 K": [-716, -517, -319, -125], "900 K": [-748, -550, -352, -163]}, "third": {"300 K": [-713, -515, -319, -138], "600 K": [-777, -578, -379, -168], "900 K": [-781, -582, -382, -160]}}, "conductivity_over_relaxation_time_1e18_per_ohm_m_s": {"300 K": [0.011, 0.1, 1.0, 8.9], "600 K": [0.0082, 0.082, 0.82, 7.3], "900 K": [0.0069, 0.069, 0.68, 6.2]}, "conductivity_over_relaxation_time_by_axis_1e18_per_ohm_m_s": {"best conducting": {"300 K": [0.017, 0.17, 1.7, 16], "600 K": [0.014, 0.14, 1.4, 13], "900 K": [0.012, 0.12, 1.2, 11]}, "second": {"300 K": [0.011, 0.11, 1.1, 8.0], "600 K": [0.0071, 0.071, 0.69, 5.5], "900 K": [0.0052, 0.052, 0.51, 4.5]}, "third": {"300 K": [0.0032, 0.032, 0.32, 3.2], "600 K": [0.0032, 0.032, 0.32, 3.1], "900 K": [0.003, 0.03, 0.3, 2.7]}}, "fermi_level_above_the_conduction_band_bottom_eV": {"300 K": [-0.15, -0.09, -0.03, 0.05], "600 K": [-0.35, -0.23, -0.11, 0.03], "900 K": [-0.56, -0.38, -0.2, 0.0]}, "conductivity_mass_in_electron_masses": {"300 K": [2.7, 2.7, 2.7, 3.2], "600 K": [3.4, 3.4, 3.5, 3.9], "900 K": [4.1, 4.1, 4.1, 4.5]}, "seebeck_mass_in_electron_masses": {"300 K": [4.6, 4.6, 4.6, 3.9], "600 K": [3.5, 3.5, 3.5, 3.1], "900 K": [2.8, 2.8, 2.8, 2.4]}, "highest_power_factor_over_relaxation_time_1e10_W_per_m_K2_s": {"300 K": 13, "600 K": 17, "900 K": 18}, "doping_at_that_power_factor_per_cm3": {"300 K": 4e+20, "600 K": 7e+20, "900 K": 8e+20}, "seebeck_coefficient_at_that_power_factor_microvolt_per_K": {"300 K": -176, "600 K": -187, "900 K": -193}, "gap_of_these_bands_eV": 3.27}, "structure": {"cell": {"a": 10.192, "b": 5.347, "c": 8.355, "beta": 100.76}, "sites": [["Li", "4e", 0.014, 0.1144, 0.147], ["H", "4e", 0.2732, 0.1774, 0.208], ["H", "4e", 0.2979, 0.6449, 0.4416], ["H", "4e", 0.497, 0.0545, 0.1673], ["C", "4e", 0.1401, 0.611, 0.1127], ["C", "4e", 0.2713, 0.5258, 0.0759], ["C", "4e", 0.3281, 0.2032, 0.6391], ["C", "4e", 0.3415, 0.6792, 0.9892], ["C", "4e", 0.4533, 0.2288, 0.1177], ["C", "4e", 0.4711, 0.6146, 0.9668], ["O", "4e", 0.0776, 0.0351, 0.6913], ["O", "4e", 0.1005, 0.6716, 0.5683]], "relaxed_in": "r²SCAN+rVV10", "starting_structure": "a measured one from the Crystallography Open Database"}, "ground_state": {"method": "r²SCAN+rVV10", "program": "dft", "energy_above_hull_meV_per_atom": 140, "magnetic_order": "none"}, "notes_on_the_results": {"notes": ["The bands are r²SCAN's, corrected by a fit to HSE06's own levels at 36 k-points. Near the edges the fit misses a point that is left out of it by about 5 meV, on average.", "The bands have a gap of 3.27 eV, against a gap of 2.65 eV in r²SCAN with spin–orbit coupling.", "Within 0.3 eV of their bottom, the conduction bands have minima at a point near k = (0.5, 0.4, 0) (2 valleys) and at the zone-boundary point k = (0.5, 0.5, −0.5) (one valley, 0.02 eV higher). Here k is in the reciprocal axes of the conventional cell. Valleys with a barrier of under 15 meV between them count as one. Where two bands cross, the interpolation can make the crossing look like a valley.", "The sums count the calculated bands' states within 1.2 eV of the band edges, with BoltzTraP2's limit on the Fermi function's argument (fd._FD_XMAX) set to 60. For the second set, our script finds the mean squared velocity at each energy in bins of 0.005 meV, on up to eight randomly shifted k-meshes.", "BoltzTraP2 interpolated the bands from 399 k-points that symmetry leaves distinct, and misses further points near the edges by about 2 meV. The crystal's lattice planes lie up to 10.0 Å apart, so each k-point near a band edge was put on a line of 12 across the zone, at right angles to those planes. As a check, the sums were repeated with lines of half as many, and with a Fourier series that is smoother from one line to the next, each time with other random shifts. That changes the given tables of Seebeck coefficients and conductivities by 1% or less, with a coefficient's size taken as at least 86 μV/K and at most 500.", "The remaining notes are on the crystal's structure and ground state.", "Its volume ends 5% smaller than in the measured structure from which it began."]}, "run_times": {"this_property": ["r²SCAN single point, 2 runs (48 atoms): 7 s (24 k-points) and 11 s (96 k-points) on 16 vCPUs (AMD EPYC).", "r²SCAN single point with band energies, 3 runs (48 atoms, 24 k-points): from 14 s (bands at 48 k-points) to 15 s (bands at 74 k-points) on 16 vCPUs (AMD EPYC), summing to 43 s.", "r²SCAN+SOC single point with band energies, 6 runs (48 atoms, 24 k-points): from 22 s (bands at 6 k-points) to 2.6 min (bands at 59 k-points) on 16 vCPUs (Intel Xeon), summing to 6.0 min.", "Gaussian-process model of a hybrid's correction to the bands, 3 runs: 1 s each on 4 vCPUs (Intel Xeon), summing to 3 s.", "HSE06+SOC single point with band energies, 3 runs (48 atoms, 12 k-points, light settings): from 2.3 min to 3.5 min (both of those: bands at 9 k-points) on 32 vCPUs (Intel Xeon), summing to 8.9 min.", "r²SCAN+SOC single point with band energies, 3 runs (48 atoms, 24 k-points, bands at 84 k-points): 50 to 91 s each on 16 vCPUs (Intel Xeon), summing to 3.7 min.", "BoltzTraP2, band interpolation and Boltzmann transport, 3 runs (48 atoms, 8 bands): from 10 s (399 irreducible k-points) to 13 s (243 irreducible k-points) on 4 vCPUs (Intel Xeon), summing to 36 s.", "BoltzTraP2, band interpolation and search for valleys (48 atoms, 8 bands, 153 irreducible k-points): 4 s on 4 vCPUs (Intel Xeon).", "Together these used 7.7 vCPU-hours."]}}